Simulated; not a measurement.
{"formula": "C12H12MnN10O2S2", "space_group": "P2_1/c", "property": "orbital make-up of the electronic states", "method": {"name": "r²SCAN+rVV10, with Löwdin's projections of the states", "program": "our DFT code", "known_error": "In our tests on 61 crystals, our DFT code and VASP agreed within 0.05 eV on a centre and 1 point on a share nine times in ten, but another choice of orbitals often changes a share by 10 to 60% of itself, and typically moves a centre by 0.1 eV, or by 0.3 for an early metal's d and 0.7 for a metal's p."}, "notes": ["Our DFT code projects the states on free atoms' orbitals, made orthogonal by Löwdin's method, and our own script averages over energy, so counts and shares are approximate.", "A shell's centre is the mean energy of the middle 80% of its filled states, over all its element's atoms, and its marks are the means around their 10% and 90% points. Its count includes its share of the bonds, so a formally empty shell has one too.", "What a shell has below the lowest energy that is counted, as in the 2s bands of N, O and F, is left out, so its count can be short.", "Energies are from the valence-band top, and states are counted down to −12 eV. A shell may have gaps between its marks, so its centre is a mean and needn't be a level. Weight in a distant band can pull a mark far out, and the centre too.", "The shares of the highest filled and the lowest empty state are means over any states that are degenerate with them. Those within 0.3 eV can differ, since a flatter band nearby can outweigh that state.", "The rest of the states lies in shells that aren't named, such as most elements' outer s, or in no orbital, as between the atoms. Most metals' empty p shells aren't projected on, so their neighbours' counts and shares take in part of that weight.", "The remaining notes are on the crystal's structure and ground state.", "Without a U, the gap in r²SCAN+rVV10 of a compound with moments on an open d shell can be several times too narrow.", "r²SCAN+rVV10 can choose the wrong magnetic order, or give one to a crystal that really has none."], "caution": "The crystal's structure or ground state is in some doubt; see the notes after the results.", "values": {"filled_shells": {"Mn 3d": {"electrons_per_atom": 5.2, "centre_eV": -1.77, "lower_mark_eV": -5.2, "upper_mark_eV": -0.1}, "C 2p": {"electrons_per_atom": 2.2, "centre_eV": -6.42, "lower_mark_eV": -9.9, "upper_mark_eV": -3.1}, "O 2p": {"electrons_per_atom": 5.0, "centre_eV": -5.9, "lower_mark_eV": -9.3, "upper_mark_eV": -3.4}, "N 2p": {"electrons_per_atom": 3.1, "centre_eV": -5.38, "lower_mark_eV": -9.5, "upper_mark_eV": -2.3}, "H 1s": {"electrons_per_atom": 0.5, "centre_eV": -7.84, "lower_mark_eV": -9.7, "upper_mark_eV": -5.6}, "S 3p": {"electrons_per_atom": 4.4, "centre_eV": -2.62, "lower_mark_eV": -6.6, "upper_mark_eV": -1.1}}, "shares_within_0.3_eV_of_the_valence_band_top_percent": {"Mn 3d": 67, "N 2p": 11, "O 2p": 8, "S 3p": 3, "C 2p": 1, "the rest": 9}, "shares_within_0.3_eV_of_the_conduction_band_bottom_percent": {"C 2p": 65, "N 2p": 31, "the rest": 4}, "shares_of_the_highest_filled_state_percent": {"Mn 3d": 65, "N 2p": 16, "S 3p": 5, "C 2p": 2, "O 2p": 1, "the rest": 12}, "shares_of_the_lowest_empty_state_percent": {"C 2p": 64, "N 2p": 31, "the rest": 4}}, "structure": {"cell": {"a": 8.078, "b": 12.871, "c": 9.707, "beta": 121.21}, "sites": [["Mn", "2a", 0, 0, 0], ["C", "4e", 0.0973, 0.1457, 0.7821], ["C", "4e", 0.129, 0.5448, 0.8749], ["C", "4e", 0.1851, 0.6114, 0.1252], ["C", "4e", 0.3212, 0.6649, 0.5171], ["C", "4e", 0.3302, 0.5395, 0.1988], ["C", "4e", 0.3658, 0.0285, 0.6036], ["O", "4e", 0.2102, 0.1218, 0.148], ["N", "4e", 0.0116, 0.5664, 0.7186], ["N", "4e", 0.0601, 0.1766, 0.6382], ["N", "4e", 0.0845, 0.6118, 0.9626], ["N", "4e", 0.2354, 0.6004, 0.5412], ["N", "4e", 0.2673, 0.0268, 0.4438], ["H", "4e", 0.1586, 0.1923, 0.1352], ["H", "4e", 0.2119, 0.181, 0.8912], ["H", "4e", 0.1483, 0.6691, 0.1862], ["H", "4e", 0.2703, 0.1061, 0.2625], ["H", "4e", 0.419, 0.5368, 0.3286], ["H", "4e", 0.4807, 0.0855, 0.6619], ["S", "4e", 0.4372, 0.7528, 0.4805]], "relaxed_in": "r²SCAN+rVV10", "starting_structure": "a measured one from the Crystallography Open Database"}, "ground_state": {"method": "r²SCAN+rVV10", "program": "our DFT code", "energy_above_hull_meV_per_atom": 224, "magnetic_order": "antiferromagnetic", "kind_of_order_is_decided_in_this_method": false}, "notes_on_the_results": {"notes": ["The remaining notes are on the crystal's structure and ground state.", "Its volume ends 7% smaller and its cell's a ends 7% shorter than in the measured structure from which it began. The calculation leaves out thermal and zero-point expansion.", "The magnetic order is undecided, since the lowest states are too close to rank with confidence. The spins lie 8.1 Å or more apart and hardly couple, so they would be paramagnetic at all but the lowest temperatures."]}, "run_times": {"this_property": ["Our DFT code, r²SCAN+rVV10 single point with density of states (78 atoms, 36 k-points, 280-point k-mesh for the density of states, spin-polarised): 13 min on 16 vCPUs (Intel Xeon)."]}}